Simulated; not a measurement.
{"formula": "Fe2Pt", "space_group": "P6_3/mmc", "property": "relaxed structure and formation energy", "method": {"name": "r²SCAN", "program": "our DFT code", "known_error": "On magnetic metals in our tests, it missed measured formation enthalpies by 0.08 eV per atom and volumes by 2% on average. Its competing phases and elements may have used any of our builds. Put on one zero, their energies agreed within 0.13 meV per atom in nine of ten, but about one magnetic run in fifty ended in another state."}, "notes": ["A learned potential took the relaxation's first steps, and DFT finished it. No distortion of lower symmetry was looked for, except any that an order of spins or orbitals brings, so the crystal may be unstable against one.", "The values with spin–orbit coupling rest on a further run, with no atom moved and the spins started along c. All the others leave it out. In our tests on six compounds, our DFT code and VASP differed by 0.01 eV per atom on average in the coupling's effect on the formation energy.", "The hull is built from a list of measured and predicted phases of these elements, in the same method. Most of those were relaxed by a learned potential and then loosely by DFT, which in a few left the potential's cell as it was.", "In our tests the cohesive energies of 22 transition metals missed by 0.4 eV per atom on average, and a compound carries its elements' errors in proportion.", "The states at the Fermi level are averaged over about 0.1 eV.", "A label such as Fe1 counts that element's sites, in the structure's order.", "The formation energy is relative to ferromagnetic bcc Fe and fcc Pt.", "r²SCAN puts the magnetic metals Cr, Fe and Co too low in energy beside many of their compounds, so one that has been made can seem unstable, most of all where that element is among its competing phases. In our tests, the formation energies of CoSb, Co₂P, Zr₂Co, HfCo₂, FeGe, FeSi and Cr₃Si lay about 0.1 to 0.2 eV per atom above measured ones, but those of Pt's alloys with Cr or Fe (CrPt₃, FePt, FePt₃ and Fe₃Pt) lay about as far below.", "r²SCAN can give a metal moments that are too large, or that the real one lacks, and can choose the wrong order."], "values": {"formation_energy_eV_per_atom": -0.131, "energy_above_hull_meV_per_atom": 121, "cohesive_energy_eV_per_atom": 5.13, "band_gap_eV": 0.0, "states_at_fermi_level_per_eV_per_atom": 0.51, "unenhanced_sommerfeld_coefficient_mJ_per_K2_per_mol_of_atoms": 1.2, "density_g_per_cm3": 13.11, "volume_Å3_per_atom": 12.95, "magnetic_order": "ferromagnetic", "kind_of_order_is_decided_in_this_method": true, "net_moment_μB_per_formula_unit": 5.92, "formation_energy_with_spin_orbit_eV_per_atom": -0.12, "band_gap_with_spin_orbit_eV": 0.0, "states_at_fermi_level_with_spin_orbit_per_eV_per_atom": 0.58, "dimensions_of_bonding": 3, "is_polar": false, "nearest_neighbours_Å": {"Fe–Fe": 2.38, "Fe–Pt": 2.78}, "neighbours": {"Fe1": "6 Fe at 2.40 Å and 6 Pt at 2.81 Å [icosahedron]", "Fe2": "6 Fe (2 at 2.38, 2 at 2.40 and 2 at 2.43 Å) and 6 Pt (2 at 2.78 and 4 at 2.82 Å) [icosahedron]", "Pt": "12 Fe (3 at 2.78, 3 at 2.81 and 6 at 2.82 Å) and 4 Pt (3 at 2.93 and 1 at 2.95 Å)"}, "lowest_mixture_of_other_formulas": [{"formula": "Fe3Pt", "space_group": "Pm-3n", "share_of_atoms": 0.667, "formation_energy_eV_per_atom": -0.207, "structure_is_from": "Alexandria"}, {"formula": "FePt", "space_group": "P4/mmm", "share_of_atoms": 0.333, "formation_energy_eV_per_atom": -0.341, "structure_is_from": "the Materials Project"}], "energy_above_that_mixture_meV_per_atom": 121}, "structure": {"cell": {"a": 4.805, "c": 7.772}, "sites": [["Fe", "2a", 0, 0, 0], ["Fe", "6h", 0.1683, 0.3366, 0.25], ["Pt", "4f", "1/3", "2/3", 0.5603]], "relaxed_in": "r²SCAN", "before_relaxation": {"source": "a calculated one from the Alexandria database", "space_group": "P6_3/mmc", "cell": {"a": 4.795, "c": 7.836}, "sites": [["Fe", "2a", 0, 0, 0], ["Fe", "6h", 0.1692, 0.3384, 0.25], ["Pt", "4f", "1/3", "2/3", 0.5626]]}}, "notes_on_the_results": {"notes": ["Another structure of this formula, one from Alexandria in space group I4_1/amd, lies 86 meV per atom below the crystal. That structure has a formation energy of −0.217 eV per atom and 13.4 Å³ per atom, and is listed with 12 atoms in its primitive cell. On its own mesh of k-points, that structure's gap is zero in r²SCAN.", "The Fe₃Pt in the mixture lies 52 meV per atom below a measured form, which is in space group Pm-3m (COD 1523353)."]}, "run_times": {"relaxation_and_ground_state": ["The learned potential PET-OMat, first guess at the structure, which DFT may not use (12 atoms): 8 s on 4 vCPUs (AMD EPYC).", "Our DFT code, r²SCAN single point, 6 runs (12 atoms): from 17 s (75 k-points, spin-polarised) to 74 s (320 k-points, spin-polarised, light settings) on 4 vCPUs (Intel Xeon), summing to 3.5 min.", "Our DFT code, r²SCAN single point, 9 runs (spin-polarised): from 16 s to 55 s (both of those: 12 atoms, 320 k-points, light settings) on 16 vCPUs (Intel Xeon), summing to 5.0 min.", "Our DFT code, r²SCAN relaxation, 4 runs (spin-polarised): from 18 s (12 atoms, 320 k-points, 5 steps) to 67 s (24 atoms, 128 k-points, 6 steps) on 16 vCPUs (Intel Xeon), summing to 2.9 min.", "Our DFT code, r²SCAN single point with band energies (12 atoms, 700 k-points, bands at 138 k-points, spin-polarised): 13 s on 16 vCPUs (AMD EPYC).", "Our DFT code, r²SCAN single point with density of states (12 atoms, 144 k-points, 1,152-point k-mesh for the density of states, spin-polarised): 51 s on 16 vCPUs (Intel Xeon).", "Our DFT code, r²SCAN+SOC single point with density of states (12 atoms, 144 k-points, 1,152-point k-mesh for the density of states): 22 s on 16 vCPUs (AMD EPYC).", "Together these used 2.8 vCPU-hours."]}}